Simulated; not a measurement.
{"formula": "CdZn4Te4S", "space_group": "Imm2", "property": "Bader charges", "method": {"name": "r²SCAN+rVV10, with Bader's analysis of the density", "program": "our DFT code", "known_error": "In our tests on over 100 crystals, our DFT code's and VASP's mean charges of an element differed by 0.01 e in the median, and by about 0.3 e at most, in perchlorates, where our DFT code's match a calculation with all the electrons."}, "notes": ["Sites are numbered by element in the order of the structure's list, and are given only where an element's atoms differ by 0.05 e or more.", "A Bader charge is not an oxidation state: in a salt it's usually smaller, and in an alloy it also counts how the atoms share the space.", "Our own script averages the atoms' charges, and gives any maximum of the density on a bond between two like atoms of a non-metal or metalloid to those atoms.", "The values leave out spin–orbit coupling.", "The remaining notes are on the crystal's structure and ground state.", "The gap in r²SCAN+rVV10 is typically 20 to 30% too narrow, by our tests.", "With spin–orbit coupling a gap in r²SCAN+rVV10 is usually too narrow, so it needn't be nearer the real one than the gap without."], "values": {"mean_charges_e": {"Cd": 0.77, "Zn": 0.64, "Te": -0.6, "S": -0.94}, "charges_of_unlike_sites_e": {"Zn1": 0.59, "Zn2": 0.69}, "mean_basin_volumes_Å3": {"Cd": 22.4, "Zn": 16.3, "Te": 39.4, "S": 28.5}}, "structure": {"cell": {"a": 4.276, "b": 21.19, "c": 6.039}, "sites": [["Cd", "2a", 0, 0, 0], ["Zn", "4d", 0, 0.2031, 0.0543], ["Zn", "4d", 0, 0.4078, 0.0528], ["Te", "4d", 0, 0.1009, 0.3018], ["Te", "4d", 0, 0.3045, 0.3023], ["S", "2b", 0, 0.5, 0.2638]], "relaxed_in": "r²SCAN+rVV10", "starting_structure": "a calculated one, made by putting other elements into a structure from the Materials Project or the Crystallography Open Database and relaxing it with the learned potential PET-OMat"}, "ground_state": {"method": "r²SCAN+rVV10", "program": "our DFT code", "energy_above_hull_meV_per_atom": 28, "magnetic_order": "none"}, "run_times": {"this_property": ["Our DFT code, r²SCAN+rVV10 single point with Bader charges (10 atoms, 200 k-points): 45 s on 4 vCPUs (AMD EPYC)."]}}